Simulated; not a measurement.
{"formula": "Re2Al", "space_group": "I4/mmm", "property": "relaxed structure and ground state", "method": {"name": "RPBE", "program": "dft", "in_general": "The crystal is relaxed with density functional theory in a plane-wave PAW code, using RPBE, a GGA functional, with spin. DFT starts from a learned potential's guess (PET-MAD or PET-OMat) where that lies near the starting structure, and from the starting structure too where the guess goes far. A few collinear magnetic orders are tried wherever a moment survives, and the relaxation keeps the starting symmetry unless such an order lowers it. All this is at 0 K, for perfectly ordered crystals, without zero-point energy, spin–orbit coupling, a Hubbard U or long-range dispersion forces."}, "structure": {"cell": {"a": 3.01, "c": 9.703}, "sites": [["Re", "4e", 0, 0, 0.3306], ["Al", "2a", 0, 0, 0]], "relaxed_in": "RPBE", "starting_structure": "a calculated one from the Materials Project", "before_relaxation": {"space_group": "I4/mmm", "cell": {"a": 2.994, "c": 9.54}, "sites": [["Re", "4e", 0, 0, 0.331], ["Al", "2a", 0, 0, 0]]}}, "values": {"volume_Å3_per_atom": 14.65, "density_g_per_cm3": 15.09, "formation_energy_eV_per_atom": -0.241, "band_gap_eV": 0.0, "magnetic_order": "none"}, "notes_on_the_results": {"notes": ["Relaxed Re₂Al: space group I4/mmm, 3 atoms in the primitive cell, 14.65 Å³ per atom, 15.09 g/cm³", "Neighbours: Re has 9 Re (4 at 2.64, 4 at 3.01 and 1 at 3.29 Å) and 4 Al at 2.69 Å [1 more Al at 3.21 Å]. Al has 8 Re at 2.69 Å and 4 Al at 3.01 Å.", "Formation energy: −0.241 eV per atom, from hcp Re (space group P6_3/mmc) and fcc Al (space group Fm-3m).", "Magnetism: no moments. No lower state came from starting with parallel spins.", "Band gap (RPBE): none, so it is a metal. The density of states at the Fermi level, averaged over about 0.1 eV, is 0.49 per eV per atom."]}, "run_times": {"this_calculation": ["RPBE single point, 4 runs (3 atoms): from 4 s (243 k-points, spin-polarised) to 8 s (800 k-points, spin-polarised, light settings) on 4 vCPUs (Intel Xeon), summing to 24 s.", "RPBE relaxation, 2 runs (3 atoms): 8 s (972 k-points, 6 steps) and 22 s (6,561 k-points, 5 steps) on 4 vCPUs (Intel Xeon).", "RPBE single point with band energies (3 atoms, 972 k-points, bands at 387 k-points): 7 s on 4 vCPUs (Intel Xeon).", "Together these used 4.1 vCPU-minutes."]}}